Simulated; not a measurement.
{"formula": "La2Ni4InP3", "space_group": "P-4m2", "property": "band gap", "method": {"name": "HSE06, without phonons or spin–orbit coupling, but for the values that name the coupling", "program": "dft", "known_error": "In our tests HSE06 closed several narrow gaps, of up to 0.3 eV, and an optical one of 0.75 eV. A zero can also be false where the real crystal has a lower symmetry."}, "structure": {"cell": {"a": 4.082, "c": 9.867}, "sites": [["La", "2g", 0, 0.5, 0.232], ["Ni", "1a", 0, 0, 0], ["Ni", "1b", 0.5, 0.5, 0], ["Ni", "2g", 0, 0.5, 0.6473], ["In", "1c", 0.5, 0.5, 0.5], ["P", "1d", 0, 0, 0.5], ["P", "2g", 0, 0.5, 0.8787]], "relaxed_in": "r²SCAN", "starting_structure": "a calculated one from the Alexandria database"}, "values": {"band_gap_eV": 0.0, "band_gap_with_spin_orbit_eV": 0.0}, "ground_state": {"method": "r²SCAN", "program": "dft", "energy_above_hull_meV_per_atom": 116, "band_gap_eV": 0.0, "magnetic_order": "none"}, "notes_on_the_results": {"notes": ["When HSE06 is made self-consistent with spin–orbit coupling, there is still no gap."]}, "run_times": {"this_property": ["HSE06 single point with band energies (10 atoms, 147 k-points, bands at 10 k-points): 62 s on 16 vCPUs (Intel Xeon).", "r²SCAN+SOC single point with band energies (10 atoms, 192 k-points, with a search for the band edges over many further k-points): 58 s on 16 vCPUs (Intel Xeon).", "HSE06+SOC single point with band energies (10 atoms, 147 k-points, bands at 3 k-points): 4.5 min on 32 vCPUs (Intel Xeon).", "Together these used 2.9 vCPU-hours."]}}